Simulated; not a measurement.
{"material": "amorphous C₃₈Si₂₄B₂₀N₁₈ at 3.048 g/cm³", "nominal_atomic_percent": {"B": 20.0, "C": 38.0, "N": 18.0, "Si": 24.0}, "how_its_cells_were_made": "Learned potentials (NEPs) cooled 6 melts of about 100 atoms (starting temperature 4200 to 4900 K) at 9.6 to 40 K/ps, at the stated density. Of several coolings of each, the amorphous one of lowest energy was annealed by the learned potential PET-MAD. The amorphous ones were 6 from NEP89. VASP, in r²SCAN+rVV10 without spin, then relaxed each glass's atoms at 0 K. Springs hindered gas molecules from forming while it was hot. The density is an input. So fast a quench leaves far more dangling bonds than a real film has, and the composition may really crystallise or unmix.", "cell": "Number 5 of 6. One cell's values scatter about the glass's.", "atoms_in_the_cell": {"B": 20, "C": 38, "N": 18, "Si": 24}, "structure": {"method": "A learned potential's quench, last relaxed in r²SCAN+rVV10 by our DFT code.", "cubic_cell_side_angstrom": 9.55, "positions_angstrom": {"B": [[8.57, 4.79, 4.64], [6.33, 6.75, 4.19], [4.02, 4.09, 0.68], [2.52, 1.93, 0.72], [2.17, 0.87, 7.73], [8.1, 2.9, 6.21], [2.18, 2.38, 5.44], [2.6, 3.96, 6.28], [3.09, 7.94, 7.55], [9.2, 5.86, 6.48], [0.79, 6.44, 2.72], [0.39, 8.66, 3.68], [2.51, 9.33, 5.45], [2.67, 0.88, 3.15], [3.66, 6.56, 0.31], [4.19, 7.93, 3.13], [8.06, 7.15, 3.6], [2.57, 3.49, 2.85], [5.35, 2.85, 6.36], [7.21, 6.01, 8.34]], "C": [[7.19, 8.0, 4.64], [2.04, 2.28, 3.82], [0.18, 5.93, 4.98], [4.39, 5.43, 2.83], [5.5, 2.16, 4.94], [2.25, 8.97, 8.33], [1.58, 3.23, 8.45], [9.54, 7.05, 3.92], [1.69, 4.37, 7.53], [4.83, 5.57, 6.43], [5.73, 6.25, 8.67], [3.38, 6.47, 8.25], [0.26, 4.9, 7.45], [5.22, 6.49, 0.51], [7.87, 4.91, 9.15], [2.79, 3.29, 1.35], [2.33, 0.69, 1.57], [2.67, 8.03, 3.32], [9.15, 4.47, 8.59], [4.7, 6.06, 7.79], [6.81, 3.53, 6.85], [4.25, 4.12, 6.28], [7.52, 6.88, 2.16], [1.87, 1.02, 6.23], [4.86, 6.67, 3.67], [3.67, 8.44, 6.16], [4.42, 5.44, 1.27], [5.12, 2.74, 3.7], [7.06, 5.29, 4.39], [5.67, 0.74, 4.85], [2.11, 5.67, 8.27], [1.93, 8.99, 4.06], [2.48, 7.25, 1.02], [2.05, 7.22, 2.36], [0.33, 5.32, 1.72], [2.39, 2.07, 8.71], [3.11, 4.79, 3.44], [0.3, 3.31, 9.14]], "N": [[9.01, 0.63, 4.48], [9.23, 8.68, 6.87], [7.12, 3.86, 2.03], [4.89, 3.38, 9.29], [9.42, 8.95, 2.27], [7.22, 1.98, 9.4], [4.62, 0.38, 9.41], [6.47, 9.0, 7.35], [6.85, 1.04, 2.59], [9.39, 7.38, 9.37], [9.37, 2.23, 2.09], [4.94, 8.81, 2.31], [9.48, 0.48, 9.35], [4.96, 1.62, 7.2], [7.05, 8.73, 0.47], [8.72, 1.82, 6.94], [7.76, 6.36, 6.96], [8.71, 3.31, 4.87]], "Si": [[0.07, 0.61, 6.11], [5.12, 0.06, 6.43], [6.58, 5.18, 6.13], [3.91, 6.78, 5.32], [5.94, 4.29, 3.23], [8.48, 8.07, 1.13], [0.45, 8.64, 8.42], [0.9, 3.64, 1.34], [6.54, 3.59, 8.71], [6.28, 0.18, 8.94], [4.89, 0.89, 3.08], [4.22, 1.92, 8.65], [8.81, 1.86, 8.64], [3.7, 3.54, 4.66], [3.11, 9.0, 0.45], [7.25, 0.23, 4.05], [7.64, 8.07, 6.47], [6.05, 7.77, 1.48], [0.55, 0.66, 1.41], [1.11, 6.25, 0.15], [8.02, 5.25, 1.43], [0.12, 2.22, 3.9], [7.53, 2.24, 1.69], [2.05, 5.45, 4.94]]}}, "density": {"method": "It's an input.", "g_per_cm3": 3.05}, "pressure": {"method": "The static pressure at that density, in r²SCAN+rVV10 by our DFT code.", "known_error": "It was within 1.5 GPa of VASP's in 19 films. It depends on the quench, and isn't a prediction of a deposited film's stress.", "gpa": 7.0}, "thermal_conductivity": {"method": "Calculated by the harmonic theory of Allen and Feldman, in r²SCAN+rVV10 without spin, by our plane-wave PAW DFT code. That relaxed the cell's atoms again at its volume, to 0.003 eV/Å, and found its force constants by perturbation theory, at 500 eV and the k-point (¼, ¼, ¼). They were interpolated to 4×4×4 wavevectors. The long-ranged forces of the Born charges are left out in this cell, where the filled and empty levels at that k-point, which may be a defect's, lie within 0.5 eV, and the levels there are smeared by 0.05 eV. A mode's diffusivity sums its couplings to the others by the heat flux, and we gave that sum's delta function a Gaussian's standard deviation of 2.2 meV, which is four spacings of the lower half of the modes. The modes have Bose–Einstein statistics, and the structure is frozen at every temperature. Anharmonicity, the long free paths of sound waves, any electrons' heat and a film's interfaces are left out.", "known_error": "It failed its check, and can read far too low. For 17 films of silicon nitride, silicon and carbon at room temperature, it gave a median 0.7 of the measured value, and 0.4 to 1.0 for eight in ten. It told them apart no better than one constant does. Hydrogenated silicon came out at a third of the measured value, and a bulk diamond-like carbon at under a tenth. Three carbon films read 0.8 to 1.5 at room temperature, and 0.4 to 0.9 at 100 K.", "cautions": ["Some of these results are doubtful; see the notes after them."], "at_300_k_w_per_m_k": 1.59, "along_x_y_and_z_at_300_k_w_per_m_k": [1.57, 1.53, 1.67], "by_temperature_w_per_m_k": {"100 K": 0.499, "150 K": 0.864, "200 K": 1.17, "250 K": 1.41, "300 K": 1.59, "400 K": 1.83, "500 K": 1.98, "600 K": 2.07}, "notes_on_the_results": {"cautions": ["In this cell, halving or doubling the Gaussian changes the value at 100 K by 22%."]}}, "run_times": ["r²SCAN+rVV10 relaxation, perturbation theory and Allen–Feldman sums in our DFT code (100 atoms): 339 s on 16 vCPUs (AMD EPYC)."]}